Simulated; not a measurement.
{"formula": "CsMnCr2O8", "space_group": "P-1", "property": "effective masses", "method": {"name": "r²SCAN+U without spin–orbit coupling or phonons, as the bare bands' conductivity masses, averaged over each edge's carriers at 300 K", "program": "The DFT code and BoltzTraP2 26.3.1"}, "notes": ["A carrier's mass is the harmonic mean over directions.", "The distance to the next band is the least at one k-point, among the states within 0.1 eV of the edge.", "The moments are held in their order, which a real crystal may have lost at 300 K. Another order, even of nearly the same energy, can halve or double a heavy mass.", "Values are capped at 50 mₑ. A heavier mass is only rough, and the interpolation's noise can make it far too light.", "These masses can depend strongly on the U, and with the same U two codes differed by a quarter in one of our tests. Real carriers in such a crystal may hop as small polarons, which are left out.", "The remaining notes are on the crystal's structure and ground state.", "In our tests on oxides, the gap in r²SCAN with a U missed measured ones by 0.5 eV on average, and was about as often too wide as too narrow.", "r²SCAN+U can choose the wrong magnetic order, or give one to a crystal that really has none.", "With a U, an order of the d orbitals can distort a crystal far more than it really does."], "caution": "Some of these results are doubtful; see the notes after them.", "structure": {"cell": {"a": 5.184, "b": 5.267, "c": 8.281, "alpha": 92.24, "beta": 90.36, "gamma": 118.59}, "sites": [["Cs", "1a", 0, 0, 0], ["Mn", "1b", 0, 0, 0.5], ["Cr", "2i", 0.3406, 0.6779, 0.2967], ["O", "2i", 0.0761, 0.7551, 0.3556], ["O", "2i", 0.2712, 0.3614, 0.3546], ["O", "2i", 0.3285, 0.0674, 0.6353], ["O", "2i", 0.3392, 0.6703, 0.103]], "relaxed_in": "r²SCAN+U (U = 1.7 eV on Mn and 1 eV on Cr)", "starting_structure": "a calculated one from the Alexandria database"}, "values": {"electron_mass_mₑ": 25, "electron_masses_by_direction_mₑ": {"at 19° from a": 12, "at 19° from the normal to the ac plane": 29, "along c": "over 50"}, "electron_density_of_states_mass_mₑ": 15, "effective_density_of_conduction_states_at_300_K_per_cm3": 1.5e+21, "distance_to_the_next_conduction_band_of_its_spin_eV": 0.69, "hole_mass_mₑ": 13, "hole_masses_by_direction_mₑ": {"along [110]": 5.3, "along [1−10]": 24, "normal to the ab plane": "over 50"}, "hole_density_of_states_mass_mₑ": 8.8, "effective_density_of_valence_states_at_300_K_per_cm3": 6.5e+20, "distance_to_the_next_valence_band_of_its_spin_eV": 0.6}, "ground_state": {"method": "r²SCAN+U", "program": "dft", "energy_above_hull_meV_per_atom": 14, "magnetic_order": "antiferromagnetic"}, "notes_on_the_results": {"notes": ["Electrons: 12.3 mₑ at 19° from a, 29.3 at 19° from the normal to the ac plane and 240 along c, with a harmonic mean of 25.1. Their density-of-states mass, with all bands and valleys, is 15.1 mₑ. At the edge's own wavevector, the next band of its spin lies 0.87 eV higher. Among the states within 0.1 eV of the edge, that vertical distance falls to about 0.69 eV.", "Holes: 5.29 mₑ along [110], 24.0 along [1−10] and 640 normal to the ab plane, with a harmonic mean of 12.9. Their density-of-states mass, with all bands and valleys, is 8.80 mₑ. At the edge's own wavevector, the next band of its spin lies 0.70 eV lower. Among the states within 0.1 eV of the edge, that vertical distance falls to about 0.60 eV.", "The gap of these bands, 1.47 eV, is well under HSE06's, 2.71, but HSE06 can overstate the gaps of such compounds, so either may be the nearer.", "The magnetic cell is twice as large as the crystal's primitive cell. That folds the bands, so the next band can be the same one, brought from another wavevector.", "The remaining notes are on the crystal's structure and ground state.", "The crystal's relaxation began in space group P-3 with 12 atoms in the primitive cell, and didn't keep that symmetry."], "on_the_method": {"known_error": "We have no test on magnets or on bands as narrow as its electrons' and holes', whose masses depend strongly on the functional and the U, and whose real carriers often hop as small polarons."}}, "run_times": {"this_property": ["r²SCAN+U single point with band energies, 4 runs (24 atoms, 112 k-points, spin-polarised): from 38 s (bands at 82 k-points) to 3.0 min (bands at 320 k-points) on 16 vCPUs, summing to 7.0 min.", "BoltzTraP2, band interpolation and Boltzmann transport (24 atoms, 4 bands, 184 irreducible k-points): 2 s on 4 vCPUs (AMD EPYC).", "Together these used 1.9 vCPU-hours."]}}